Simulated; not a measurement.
{"formula": "RbCu2SnF8", "space_group": "P-1", "property": "Bader charges", "method": {"name": "r²SCAN+U (U = 3 eV on Cu), with Bader's analysis of the density", "program": "our DFT code", "known_error": "In our tests on over 100 crystals, our DFT code's and VASP's mean charges of an element differed by 0.01 e in the median, and by about 0.3 e at most, in perchlorates, where our DFT code's match a calculation with all the electrons."}, "notes": ["A Bader charge is not an oxidation state: in a salt it's usually smaller, and in an alloy it also counts how the atoms share the space.", "Our own script averages the atoms' charges, and gives any maximum of the density on a bond between two like atoms of a non-metal or metalloid to those atoms.", "Electrons between the atoms, as in an electride, count as an atom's unless the density has a maximum there.", "The values leave out spin–orbit coupling.", "The remaining notes are on the crystal's structure and ground state.", "r²SCAN+U can choose the wrong magnetic order, or give one to a crystal that really has none."], "caution": "The crystal's structure or ground state is in some doubt; see the notes after the results.", "structure": {"cell": {"a": 4.981, "b": 5.319, "c": 7.749, "alpha": 72.9, "beta": 75.35, "gamma": 76.74}, "sites": [["Rb", "1a", 0, 0, 0], ["Cu", "2i", 0.4386, 0.4704, 0.2116], ["Sn", "1b", 0, 0, 0.5], ["F", "2i", 0.1562, 0.7462, 0.708], ["F", "2i", 0.2441, 0.7949, 0.3252], ["F", "2i", 0.284, 0.2322, 0.4504], ["F", "2i", 0.4166, 0.2884, 0.0204]], "relaxed_in": "r²SCAN+U (U = 3 eV on Cu)", "starting_structure": "a calculated one from the Alexandria database"}, "values": {"mean_charges_e": {"Rb": 0.92, "Cu": 1.13, "Sn": 2.83, "F": -0.75}, "mean_basin_volumes_Å3": {"Rb": 25.7, "Cu": 12.6, "Sn": 9.3, "F": 15.5}}, "ground_state": {"method": "r²SCAN+U", "program": "our DFT code", "energy_above_hull_meV_per_atom": 103, "magnetic_order": "ferromagnetic", "kind_of_order_is_decided_in_this_method": false}, "notes_on_the_results": {"notes": ["The remaining notes are on the crystal's structure and ground state.", "The lowest calculated mixture of competing phases rests on the fitted energy of Cu, with which that metal's compounds are usually off by 0.1 eV for each of its atoms, and seldom by over 0.3. Alloys and other metal-rich compounds of Cu are left out in r²SCAN+U, and one of them might lower the mixture.", "The magnetic order is undecided, since the lowest states are too close to rank with confidence.", "The ground state's Fermi level lies about 0.2 eV above a gap of about 1.9 eV, with 1 electron between them for every 12 atoms, and about 0.2 eV below a gap of about 0.8 eV, with 1 hole between them for every 12 atoms.", "The crystal comes out as a metal with its U, which suits insulators: a U favours moments, and an order of charges or orbitals that would open a gap can be missed."]}, "run_times": {"this_property": ["Our DFT code, r²SCAN+U single point with Bader charges (12 atoms, 528 k-points, spin-polarised): 89 s on 16 vCPUs (Intel Xeon)."]}}